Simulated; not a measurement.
{"fragment": "CH2NCH", "formula": "C2H3N", "face": "NiSi(111)", "about": "Part of a network of reactions for the thermal atomic layer deposition of NiSi on itself. The slab was cut from the crystal at rev-vdW-DF2's lattice (a = 5.156, b = 3.364, c = 5.600 Å), and is 8.2 Å thick, with its lowest 57% of atoms held and Ni and Si outermost. In rev-vdW-DF2 it had the lowest surface energy, by only 1 to 3%, of 39 endings of 9 low-index faces that aren't polar, each in its smallest cell, at chemical potentials midway between those of the film's equilibria with its two neighbouring solids. In rev-vdW-DF2's tests of this slab with Cl, CO and an adatom, a finer k-mesh than the energies' moved an energy of adsorption by up to 0.01 eV (0.8%), a wider cell (where the site was the same) by 0.009 eV (0.7%), and more held layers by 0.03 eV (2.3%), where the percentages are of those energies' mean size.", "method": "Plane-wave PAW DFT. rev-vdW-DF2 made the structures and vibrations, from starts that learned potentials proposed, and r²SCAN+rVV10, optB88-vdW and RPBE are single points on those structures. optB88-vdW is close kin to rev-vdW-DF2, so their agreement shows little, and RPBE has no dispersion, so it binds large fragments too weakly. A star marks what is adsorbed. Each fragment is alone in its cell on a clean face, where a film that grows is crowded and rough. Energies are electronic, with no zero-point energy unless they say so. The slab is Ni42Si48, with its lowest 51 atoms held, in a cell of 1.16 nm² by 25 Å, with a dipole correction. Its k-mesh is 2×2 shifted for structures and 3×3 shifted for energies, which are extrapolated from a Gaussian smearing of 0.2 eV. Each energy had a search for lower electronic states. rev-vdW-DF2's also tested for a magnet, and the other methods have spin only where it found one. Free molecules and solids were relaxed in rev-vdW-DF2 too, in cells and meshes of their own, and each method has one cutoff for them and the slab. Atoms count as bonded within 1.22 times the sum of their covalent radii plus 0.1 Å, and hollows of different stacking aren't told apart. Wavenumbers are with the slab held still, so by the reduced mass the stretch of a bond to one of its atoms is too low, by up to about half where that atom is much the lighter.", "search": "The learned potential PET-MAD relaxed 112 starts, which were made by docking it at random sites. It then tried 64 changes to the lowest. Another learned potential relaxed 144 more starts. DFT relaxed 3 of the proposed structures.", "known_errors": ["Against 9 binding energies of H, O and small molecules on Ru, Rh and Ir, derived from measurements, the mean absolute error was 0.33 eV (29% of the mean size) in rev-vdW-DF2, 0.49 (43%) in r²SCAN+rVV10, 0.33 (29%) in optB88-vdW and 0.29 (25%) in RPBE. In rev-vdW-DF2, all of them were too strong. RPBE's error is mostly that of NH₃ and two alkanes, which it binds too weakly or not at all. In rev-vdW-DF2, 7 differences between them of over 0.2 eV (0.61 on average) were 25% off, and 100% had the right sign. So rev-vdW-DF2 missed our pass mark (0.2 eV and 25%, with differences under 50% off and 85% right in sign). Trends between faces are barely tested. No measured case had a halogen, a precursor or a large ligand, or was on Mo or a compound.", "A random 75 early fragments were searched again, about three times as hard and from another seed. In rev-vdW-DF2 that found a state over 0.1 eV lower (3% of a mean formation energy) in 6 of them, by at most 0.8 eV. The larger ones among them had had about 50 to 65 starts on PET-MAD, where later ones have 112."], "first_starts_that_became_something_else_on_PET-MAD": {"CH2NC* + H*": 1}, "formation_energy_eV": {"reaction": "2 CH4(g) + NH3(g) → CH2NCH* + 4 H2(g)", "rev-vdW-DF2": 1.93, "r²SCAN+rVV10": 2.09, "optB88-vdW": 1.91, "RPBE": 3.08, "range": "1.17 eV, 52% of their mean size (0.18 eV without RPBE)", "signs": "agree"}, "in_rev-vdW-DF2": {"bonded": "C to 1 Ni and 1 Si; N to 1 Si; C to 1 Si", "bonds_to_the_slab_Å": {"C1–Si(s)": [1.96], "C1–Ni(s)": [1.97], "N3–Si(s)": [1.78], "C4–Si(s)": [1.96]}, "own_bonds_Å": {"C1–H2": 1.11, "C1–N3": 1.41, "N3–C4": 1.46, "C4–H5": 1.1, "C4–H6": 1.1}, "bader_charge_e": -1.9, "bader_charges_e": {"C1": -0.36, "H2": 0.04, "N3": -1.38, "C4": -0.26, "H5": 0.04, "H6": 0.04}, "work_function_eV": {"clean": 4.92, "with_it": 4.6}, "d_band_centre_of_the_bonded_atoms_when_clean_eV": -2.02, "largest_move_of_a_slab_atom_Å": 0.3, "poses_and_their_eV_above_it_on_the_structures_mesh": [["C to 1 Ni and 1 Si; N to 1 Si; C to 1 Si", 0.0], ["C to 1 Ni and 1 Si; N to 1 Si; C to 1 Si", 0.14], ["C to 2 Si; N to 1 Si", 0.3]], "structure_Å": "C1 0.00 0.00 0.93; H2 -0.06 0.59 1.86; N3 0.67 -1.23 1.08; C4 2.03 -1.24 1.62; H5 2.21 -2.13 2.24; H6 2.20 -0.33 2.22; Si(s) 0.42 1.29 -0.49; Ni(s) -1.61 -0.25 -0.19; Si(s) 0.05 -2.39 -0.11; Si(s) 3.14 -1.26 0.01"}, "run_times": ["a search for a fragment's poses with the learned potential PET-MAD (96 atoms): 698 s on 16 vCPUs (AMD EPYC).", "relaxations with a learned potential, and not DFT (96 atoms): 31 s on one shared H100.", "rev-vdW-DF2 relaxation of a slab, 4 runs (90 to 96 atoms): 40 to 117 s each on 16 vCPUs (AMD EPYC).", "rev-vdW-DF2 single point on a slab, with a search for lower electronic states, 3 runs (90 to 96 atoms): 27 to 474 s each on 16 vCPUs (AMD EPYC).", "r²SCAN+rVV10 single point on a slab, with a search for lower electronic states, 2 runs (90 to 96 atoms): 126 to 212 s each on 16 vCPUs (AMD EPYC).", "optB88-vdW single point on a slab, with a search for lower electronic states, 2 runs (90 to 96 atoms): 44 to 80 s each on 16 vCPUs (AMD EPYC).", "RPBE single point on a slab, with a search for lower electronic states, 2 runs (90 to 96 atoms): 29 to 55 s each on 16 vCPUs (AMD EPYC).", "rev-vdW-DF2 force constants of an adsorbate by finite differences in the DFT code (96 atoms): 735 s on 16 vCPUs (AMD EPYC)."]}